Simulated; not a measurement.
{"formula": "Zr3NiIr2Ga2Al", "space_group": "Amm2", "property": "relaxed structure and formation energy", "method": {"name": "r²SCAN", "program": "dft", "known_error": "On alloys and other crystals with few anions or none in our tests, it missed measured formation enthalpies by 0.05 eV per atom and volumes by 1.5% on average. Its competing phases and elements may have used any of our builds. Put on one zero, their energies agreed within 0.13 meV per atom in nine of ten, but about one magnetic run in fifty ended in another state."}, "notes": ["A learned potential took the relaxation's first steps, and DFT finished it. No distortion of lower symmetry was looked for, except any that an order of spins or orbitals brings, so the crystal may be unstable against one.", "The values with spin–orbit coupling rest on a further run, with no atom moved. All the others leave it out.", "The hull is built from a list of measured and predicted phases of these elements, in the same method. Most of those were relaxed by a learned potential and then loosely by DFT, which in a few left the potential's cell as it was.", "In our tests the cohesive energies of 22 transition metals missed by 0.4 eV per atom on average, and a compound carries its elements' errors in proportion.", "The states at the Fermi level are averaged over about 0.1 eV.", "A label such as Zr1 counts that element's sites, in the structure's order.", "Our list of phases has no other structure of this formula, so none was compared."], "values": {"formation_energy_eV_per_atom": -0.881, "energy_above_hull_meV_per_atom": 9, "cohesive_energy_eV_per_atom": 5.91, "band_gap_eV": 0.0, "states_at_fermi_level_per_eV_per_atom": 0.42, "unenhanced_sommerfeld_coefficient_mJ_per_K2_per_mol_of_atoms": 0.99, "density_g_per_cm3": 9.76, "volume_Å3_per_atom": 16.7, "magnetic_order": "none", "formation_energy_with_spin_orbit_eV_per_atom": -0.88, "band_gap_with_spin_orbit_eV": 0.0, "states_at_fermi_level_with_spin_orbit_per_eV_per_atom": 0.42, "dimensions_of_bonding": 3, "is_polar": true, "nearest_neighbours_Å": {"Ni–Al": 2.46, "Ni–Ga": 2.48, "Ir–Al": 2.69, "Zr–Ir": 2.75}, "neighbours": {"Zr1": "4 Ir at 2.77 Å, 1 Ni at 2.82 Å, 4 Ga at 3.02 Å, 2 Al at 3.04 Å and 2 Zr at 3.43 Å", "Zr2": "4 Ir (2 at 2.75 and 2 at 2.78 Å), 1 Ni at 2.86 Å, 4 Ga (2 at 3.00 and 2 at 3.01 Å), 2 Al at 3.04 Å and 2 Zr at 3.43 Å", "Ni": "2 Al at 2.46 Å, 4 Ga at 2.48 Å and 3 Zr (1 at 2.82 and 2 at 2.86 Å)", "Ir": "1 Al at 2.69 Å, 2 Ga at 2.72 and 2.73 Å and 6 Zr (2 at 2.75, 2 at 2.77 and 2 at 2.78 Å)", "Ga": "2 Ni at 2.48 Å, 2 Ir at 2.72 and 2.73 Å and 6 Zr (2 at 3.00, 2 at 3.01 and 2 at 3.02 Å)", "Al": "2 Ni at 2.46 Å, 2 Ir at 2.69 Å and 6 Zr at 3.04 Å"}, "shortest_distances_of_other_pairs_Å": {"Ga–Al": 3.08, "Ga–Ga": 3.14, "Ni–Ni": 3.43, "Ir–Ir": 3.43, "Al–Al": 3.43}, "lowest_mixture_of_other_formulas": [{"formula": "Zr3NiIr2Ga3", "space_group": "P-62m", "share_of_atoms": 0.5, "formation_energy_eV_per_atom": -0.867, "structure_is_from": "OQMD"}, {"formula": "ZrIrAl", "space_group": "Pnma", "share_of_atoms": 0.333, "formation_energy_eV_per_atom": -1.024, "structure_is_from": "Alexandria"}, {"formula": "ZrNiGa", "space_group": "P-62m", "share_of_atoms": 0.167, "formation_energy_eV_per_atom": -0.691, "structure_is_from": "the Materials Project"}], "energy_above_that_mixture_meV_per_atom": 9}, "structure": {"cell": {"a": 3.428, "b": 12.371, "c": 7.088}, "sites": [["Zr", "2a", 0, 0, 0], ["Zr", "4d", 0, 0.2013, 0.4032], ["Ni", "2a", 0, 0, 0.6028], ["Ir", "4e", 0.5, 0.1646, 0.106], ["Ga", "4e", 0.5, 0.1267, 0.7269], ["Al", "2b", 0.5, 0, 0.3535]], "relaxed_in": "r²SCAN", "before_relaxation": {"source": "a calculated one from the Open Quantum Materials Database", "space_group": "Amm2", "cell": {"a": 3.472, "b": 12.411, "c": 7.122}, "sites": [["Zr", "2a", 0, 0, 0], ["Zr", "4d", 0, 0.2018, 0.4006], ["Ni", "2a", 0, 0, 0.5993], ["Ir", "4e", 0.5, 0.1646, 0.1042], ["Ga", "4e", 0.5, 0.1265, 0.7253], ["Al", "2b", 0.5, 0, 0.3511]]}}, "notes_on_the_results": {"notes": ["The formation energy is relative to ω-Zr (lower in r²SCAN than its usual form), ferromagnetic fcc Ni, fcc Ir, α-Ga and fcc Al.", "No lower state came from starting with parallel or opposed spins. The first, coarse run had moments, which died in the relaxation."]}, "run_times": {"relaxation_and_ground_state": ["The learned potential PET-OMat, first guess at the structure, which DFT may not use (9 atoms): 8 s on 4 vCPUs (AMD EPYC).", "r²SCAN single point, 10 runs (9 atoms): from 12 s (210 k-points, light settings) to 29 s (210 k-points, spin-polarised, light settings) on 4 vCPUs (AMD EPYC), summing to 3.4 min.", "r²SCAN single point, 4 runs (18 atoms, spin-polarised, light settings): from 19 s (120 k-points) to 23 s (128 k-points) on 16 vCPUs (AMD EPYC), summing to 83 s.", "r²SCAN relaxation, 3 runs (9 atoms, 6 steps): from 23 s (256 k-points, spin-polarised) to 25 s (600 k-points) on 16 vCPUs (AMD EPYC), summing to 73 s.", "r²SCAN single point with band energies (9 atoms, 288 k-points, bands at 228 k-points): 14 s on 16 vCPUs (AMD EPYC).", "r²SCAN single point with density of states (9 atoms, 144 k-points, 1,152-point k-mesh for the density of states): 12 s on 16 vCPUs (AMD EPYC).", "r²SCAN+SOC single point with density of states (9 atoms, 144 k-points, 1,152-point k-mesh for the density of states): 40 s on 16 vCPUs (AMD EPYC).", "Together these used 73 vCPU-minutes."]}}